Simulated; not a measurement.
{"formula": "Ba3CuFe2O9", "space_group": "C2/m", "property": "magnetocrystalline anisotropy and orbital moments", "method": {"name": "r²SCAN with spin–orbit coupling, by second variation with a local stand-in for r²SCAN's exchange–correlation kernel in the spins' response", "program": "dft", "known_error": "On 20 ferromagnetic metals in our tests, given their measured structures and orders, it had the measured easy direction for 15 and the anisotropy constant within a factor of two for 10, but another order can reverse its sign."}, "notes": ["The finest k-mesh has 1,960 points, with 111 empty bands and a smearing of 0.1 eV.", "An element's sites are numbered as they come in the structure.", "The remaining notes are on the crystal's structure and ground state.", "r²SCAN+U can choose the wrong magnetic order, or give one to a crystal that really has none.", "With a U, an order of the d orbitals can distort a crystal far more than it really does."], "caution": "The crystal's structure or ground state is in some doubt; see the notes after the results.", "structure": {"cell": {"a": 9.941, "b": 5.518, "c": 6.909, "beta": 93.38}, "sites": [["Ba", "2a", 0, 0, 0], ["Ba", "4i", 0.3315, 0, 0.6652], ["Cu", "2c", 0, 0, 0.5], ["Fe", "4i", 0.3373, 0, 0.167], ["O", "2b", 0, 0.5, 0], ["O", "4e", 0.25, 0.25, 0], ["O", "4i", 0.1929, 0, 0.3111], ["O", "8j", 0.0773, 0.2484, 0.6701]], "relaxed_in": "r²SCAN+U (U = 3 eV on Cu and 2.5 eV on Fe)", "starting_structure": "a calculated one from the Alexandria database"}, "values": {"anisotropy_constant_MJ_per_m3": null}, "ground_state": {"method": "r²SCAN+U", "program": "dft", "energy_above_hull_meV_per_atom": 99, "magnetic_order": "ferromagnetic"}, "notes_on_the_results": {"notes": ["None of the figures below is given as a value, since it is an oxide or a halide that comes out as a metal, which is often false and then spoils the anisotropy.", "Spin–orbit coupling is added to the collinear state by second variation. In r²SCAN the spin moments within atomic spheres are Cu 0.29, Fe 2.76, O1 0.12, O2 0.13, O4 0.10, O3 0.06 μB. This calculation leaves out the U, so its moments and gap differ from the ground state's. The net spin moment gives μ₀M = 0.46 T. The magnetic atoms are taken to be those of Cu and Fe.", "The easiest direction comes out as [0.53 0 1]. Spins along b cost 0.0052 meV per magnetic atom more, and along [−0.95 0 1], the hardest, 0.1239. The barrier between the first two is K = 0.0133 MJ/m³, to within about 0.0018 from the k-points and their smearing.", "Orbital moments within atomic spheres, in second variation, with the spins along [0.53 0 1] and then along b, and positive where parallel to the atom's spin: Cu 0.012 and 0.012; Fe 0.009 and 0.008; O1 0.003 and 0.002; O3 0.004 and 0.004 μB.", "The remaining notes are on the crystal's structure and ground state.", "The crystal's relaxation began in space group P-3m1 with 15 atoms in the primitive cell, and didn't keep that symmetry.", "The crystal comes out as a metal with its U, which suits insulators: a U favours moments, and an order of charges or orbitals that would open a gap can be missed."]}, "run_times": {"this_property": ["r²SCAN single point with force-theorem magnetic anisotropy, 2 runs (15 atoms, 245 k-points, spin-polarised): 63 s and 3.5 min (1,960-point k-mesh for the non-self-consistent bands) on 16 vCPUs (AMD EPYC).", "pymatgen, Ewald sums of magnetic dipoles: 1 s on 4 vCPUs (Intel Xeon).", "Together these used 73 vCPU-minutes."]}}